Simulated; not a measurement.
{"formula": "Ti2Pd3Al", "space_group": "P2/m", "property": "magnetic ground state among collinear orders", "method": {"name": "r²SCAN", "program": "dft", "known_error": "On metals with no moment on V to Ni or in an f shell in our tests, it told rightly whether a magnet has a net moment or is an antiferromagnet in 4 of 7, gave moments to 7 of 18 that have no magnetic order, and made weak magnets' moments several times too large. Its competing phases and elements may have used any of our builds. Put on one zero, their energies agreed within 0.13 meV per atom in nine of ten, but about one magnetic run in fifty ended in another state."}, "notes": ["The moments are spins alone, and a site's is that within a sphere whose radius is about 0.4 of its atom's shortest bond.", "The polarisation is averaged over about 0.1 eV.", "r²SCAN can give a metal moments that are too large, or that the real one lacks, and can choose the wrong order."], "caution": "Some of these results are doubtful; see the notes after them.", "structure": {"cell": {"a": 4.602, "b": 2.879, "c": 7.184, "beta": 107.9}, "sites": [["Ti", "2m", 0.1193, 0, 0.3521], ["Pd", "1b", 0, 0.5, 0], ["Pd", "2n", 0.4122, 0.5, 0.692], ["Al", "1d", 0.5, 0, 0]], "relaxed_in": "r²SCAN", "starting_structure": "a calculated one from the Alexandria database"}, "values": {"magnetic_order": "ferromagnetic", "kind_of_order_is_decided_in_this_method": false, "net_moment_μB_per_formula_unit": 1.63, "magnetisation_T": 0.21, "site_moments_μB": {"Ti": 0.66}, "spin_polarisation_at_fermi_level_percent": 14, "list_of_orders_from_another_structure_or_filling": [{"order": "spins opposed in none of the Ti–Ti pairs at 2.88 Å, none at 2.97 Å and all at 5.11 Å", "energy_meV_per_magnetic_atom": -3.9}, {"order": "parallel spins", "energy_meV_per_magnetic_atom": 0}, {"order": "spins opposed in none of the Ti–Ti pairs at 2.88 Å, half at 2.97 Å and all at 5.11 Å", "energy_meV_per_magnetic_atom": 32}, {"order": "spins opposed in none of the Ti–Ti pairs at 2.88 Å, half at 2.97 Å and none at 5.11 Å", "energy_meV_per_magnetic_atom": 32}, {"order": "spins opposed in all of the Ti–Ti pairs at 2.88 Å, none at 2.97 Å and all at 5.11 Å (0.5 μB on Ti)", "energy_meV_per_magnetic_atom": 50}]}, "ground_state": {"method": "r²SCAN", "program": "dft", "energy_above_hull_meV_per_atom": 22}, "notes_on_the_results": {"notes": ["Opposed spins lay about as low or lower in the rougher runs, and that order may not have been relaxed in the structure by which parallel spins then gained, so the kind of order isn't decided.", "By their coarse meshes of k-points, the list's energies can be several meV off.", "The runs in the list of orders had another structure, spin state or filling of the orbitals than the ground state, so their energies don't measure the coupling of its spins.", "The crystal's relaxation began in space group Cmmm with 6 atoms in the primitive cell, and didn't keep that symmetry.", "This is the lowest state found from 13 collinear starts. The list's distances and energies, per Ti, are from rougher runs with fewer k-points, on the structure to which parallel spins first relaxed. With the two compared states relaxed and with the full k-points, the best other state lies 27 meV per Ti higher. The list leaves out further states.", "Parallel spins end 32 meV per Ti lower from a later start than from their first one, which may come from another structure, other moments or another filling of the orbitals."]}}